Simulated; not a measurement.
{"formula": "NaHSO4·H2O", "space_group": "Cc", "property": "relaxed structure and formation energy", "method": {"name": "r²SCAN", "program": "dft", "known_error": "On oxides and halides in our tests, it missed measured formation enthalpies by 0.07 eV per atom and volumes by 1% on average. Its competing phases and elements may have used one too. Put on one zero, their energies agreed within 0.13 meV per atom in nine of ten, but about one magnetic run in fifty ended in another state."}, "notes": ["The hull is built from a list of measured and predicted phases of these elements, in the same method. Most of those were relaxed by a learned potential and then loosely by DFT, which in a few left the potential's cell as it was.", "The formation energy leaves out zero-point energy, which matters with so much hydrogen.", "A label such as H1 counts that element's sites, in the structure's order.", "The formation energy is relative to bcc Na, H₂ molecules, orthorhombic S₈ and O₂ molecules.", "Our list of phases has no other structure of this formula, so none was compared.", "The gap in r²SCAN is typically 20 to 30% too narrow, by our tests."], "values": {"formation_energy_eV_per_atom": -1.448, "energy_above_hull_meV_per_atom": 0, "cohesive_energy_eV_per_atom": 3.97, "band_gap_eV": 6.25, "gap_is_direct": true, "least_direct_gap_eV": 6.25, "density_g_per_cm3": 2.15, "volume_Å3_per_atom": 10.64, "magnetic_order": "none", "dimensions_of_bonding": 3, "is_polar": true, "nearest_neighbours_Å": {"H–O": 0.97, "S–O": 1.45, "Na–O": 2.33}, "neighbours": {"Na": "6 O at 2.33 to 2.46 Å [NaO₆ octahedron, angles 79 to 107°]", "H1 and H2": "1 O at 0.97 Å, facing 1 O at 1.86 to 1.91 Å (O–H···O 167 to 169°)", "H3": "1 O at 1.00 Å, facing 1 O at 1.65 Å (O–H···O 172°)", "S": "4 O (1 at 1.45, 2 at 1.46 and 1 at 1.59 Å)", "O1, O2 and O4": "1 S at 1.45 to 1.46 Å and 1 Na at 2.36 to 2.46 Å", "O3": "1 H at 1.00 Å, 1 S at 1.59 Å and 1 Na at 2.43 Å", "O5": "2 H at 0.97 Å (104° apart) and 2 Na at 2.33 and 2.37 Å (Na–O–Na 117°)"}, "lowest_mixture_of_other_formulas": [{"formula": "NaHSO4", "space_group": "P2_1/c", "share_of_atoms": 0.438, "formation_energy_eV_per_atom": -1.617, "structure_is_from": "the Materials Project"}, {"formula": "(H5O2)2(SO4)·4H2O", "space_group": "Cc", "share_of_atoms": 0.388, "formation_energy_eV_per_atom": -1.096, "structure_is_from": "the Materials Project"}, {"formula": "Na3(HSO4)(SO4)", "space_group": "P2_1/c", "share_of_atoms": 0.175, "formation_energy_eV_per_atom": -1.796, "structure_is_from": "the Materials Project"}], "energy_above_that_mixture_meV_per_atom": -1}, "measured": ["Measured at an unlisted temperature: a = 7.799 Å, b = 7.790 Å, c = 8.029 Å and β = 117.36° (Acta Chemica Scandinavica, 1971; COD 9012547). The relaxed volume is 1.7% smaller. In the measured cell, the relaxed fractional coordinates put every atom but H within 0.08 Å of its measured place, and every H within 0.40 Å. A measured place of H is often rough, above all where it was found with X-rays, which hardly see H and put it too near the atom that it is bonded to.", "The measured enthalpy of formation is −1.473 eV per atom, at 298 K, from a table of selected values, taken here to be of the form with space group Cc (assessed by Wagman et al., NBS Technical Note 270-8, 1981).", "A measured enthalpy of formation is usually for about 298 K, and from the elements in their standard states. It includes zero-point motion and the heat that the compound and its elements take up from 0 K, which a calculated formation energy leaves out.", "Measured: density 2100 kg/m³ (298 K).", "Measured: density 2.103 g/cm³ (matteuccite).", "Measured: density 2103 kg/m³ (287 K).", "Measured: formation enthalpy -339.2 kcal/mol for NaHSO4(H2O), or -1.471 eV/atom (monoclinic).", "Measured: formation enthalpy -339.2 kcal/mol for NaHSO4(H2O) (298 K).", "Measured: formation enthalpy -1420 kJ/mol for NaHSO4(H2O) (monoclinic, 298 K).", "Measured: volume 10.83 Å³/atom (diffraction)."], "structure": {"cell": {"a": 7.78, "b": 7.724, "c": 7.972, "beta": 117.27}, "sites": [["Na", "4a", 0, 0.0269, 0], ["H", "4a", 0.0531, 0.2599, 0.2955], ["H", "4a", 0.342, 0.3016, 0.7125], ["H", "4a", 0.3827, 0.0402, 0.4963], ["S", "4a", 0.0174, 0.3818, 0.7487], ["O", "4a", 0.0895, 0.2417, 0.6767], ["O", "4a", 0.1592, 0.4815, 0.3383], ["O", "4a", 0.3399, 0.0321, 0.0749], ["O", "4a", 0.4291, 0.1797, 0.3651], ["O", "4a", 0.4729, 0.3433, 0.7513]], "relaxed_in": "r²SCAN", "before_relaxation": {"source": "a measured one from the Crystallography Open Database", "space_group": "Cc", "cell": {"a": 7.799, "b": 7.79, "c": 8.029, "beta": 117.36}, "sites": [["Na", "4a", 0, 0.0277, 0], ["H", "4a", 0.0648, 0.241, 0.3466], ["H", "4a", 0.3398, 0.307, 0.7266], ["H", "4a", 0.3738, 0.043, 0.4926], ["S", "4a", 0.0188, 0.379, 0.7506], ["O", "4a", 0.0919, 0.2417, 0.6802], ["O", "4a", 0.1644, 0.4904, 0.3425], ["O", "4a", 0.3411, 0.0364, 0.0743], ["O", "4a", 0.434, 0.177, 0.3701], ["O", "4a", 0.4698, 0.3389, 0.7495]]}}, "notes_on_the_results": {"notes": ["DFT reaches this structure both by itself and after a learned potential has taken the relaxation's first steps. No distortion of lower symmetry was looked for, except any that an order of spins or orbitals brings, so the crystal may be unstable against one.", "Through its 6 O, Na shares corners with 2 Na (Na–O–Na 117°) and 4 S. Through its 4 O, S shares corners with 4 Na.", "The relaxed crystal is itself among the listed phases, one from the Materials Project, and the Materials Project or the COD lists a sample in its space group.", "No moments survive from a start with parallel spins.", "The band gap is direct, at Γ."]}, "run_times": {"relaxation_and_ground_state": ["r²SCAN single point, 2 runs (20 atoms, 45 k-points, spin-polarised): 19 to 29 s each on 4 vCPUs (AMD EPYC).", "r²SCAN single point (20 atoms, 175 k-points): 9 s on 16 vCPUs (AMD EPYC).", "r²SCAN relaxation, 2 runs (20 atoms): 9 s (45 k-points, 6 steps) and 9 s (32 k-points, 8 steps) on 16 vCPUs (AMD EPYC).", "r²SCAN single point with band energies (20 atoms, 45 k-points, bands at 106 k-points): 13 s on 16 vCPUs (AMD EPYC).", "r²SCAN single point with band energies (20 atoms, 45 k-points, bands at 15 k-points): 14 s on 4 vCPUs (AMD EPYC).", "Together these used 15 vCPU-minutes."]}}